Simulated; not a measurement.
{"formula": "MgSeO4·H2O", "space_group": "C2/c", "property": "effective masses", "method": {"name": "r²SCAN without spin–orbit coupling or phonons, as the bare bands' conductivity masses, averaged over each edge's carriers at 300 K", "program": "The DFT code and BoltzTraP2 26.3.1", "known_error": "We have no test on bands as narrow as its holes', whose masses depend strongly on the functional, and whose real carriers often hop as small polarons, while in our tests the electrons' masses of 12 semiconductors were 8% off HSE06's."}, "notes": ["A carrier's mass is the harmonic mean over directions.", "The distance to the next band is the least at one k-point, among the states within 0.1 eV of the edge.", "A density-of-states mass gives the effective density of states at 300 K, and can lie under the conductivity mass where a band isn't parabolic.", "The remaining notes are on the crystal's structure and ground state.", "The gap in r²SCAN is typically 20 to 30% too narrow, by our tests."], "structure": {"cell": {"a": 6.954, "b": 8.146, "c": 7.629, "beta": 116.55}, "sites": [["Mg", "4c", 0.25, 0.25, 0], ["H", "8f", 0.0807, 0.0514, 0.7026], ["Se", "4e", 0, 0.4162, 0.25], ["O", "4e", 0, 0.8759, 0.25], ["O", "8f", 0.0176, 0.3029, 0.0815], ["O", "8f", 0.2165, 0.4669, 0.8496]], "relaxed_in": "r²SCAN", "starting_structure": "a calculated one from the Materials Project"}, "values": {"electron_mass_mₑ": 0.56, "electron_masses_by_direction_mₑ": {"at 2° from the normal to the ab plane": 0.61, "across that direction": 0.54}, "electron_density_of_states_mass_mₑ": 0.55, "effective_density_of_conduction_states_at_300_K_per_cm3": 1e+19, "conduction_bottom_at": "Γ", "distance_to_the_next_conduction_band_eV": 1.15, "hole_mass_mₑ": 4.2, "hole_masses_by_direction_mₑ": {"at 3° from [10−1]": 3.0, "along b": 4.5, "at 3° from [101]": 6.2}, "hole_density_of_states_mass_mₑ": 3.7, "effective_density_of_valence_states_at_300_K_per_cm3": 1.8e+20, "valence_top_at": "Γ", "distance_to_the_next_valence_band_eV": 0.07}, "ground_state": {"method": "r²SCAN", "program": "dft", "energy_above_hull_meV_per_atom": 0, "magnetic_order": "none"}, "run_times": {"this_property": ["r²SCAN single point with band energies, 5 runs (18 atoms, 48 k-points): from 6 s (bands at 89 k-points) to 20 s (bands at 282 k-points) on 16 vCPUs (AMD EPYC), summing to 66 s.", "BoltzTraP2, band interpolation and Boltzmann transport (18 atoms, 5 bands, 497 irreducible k-points): 10 s on 4 vCPUs (Intel Xeon).", "Together these used 18 vCPU-minutes."]}}